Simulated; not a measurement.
{"formula": "SrTiN2", "space_group": "P4/nmm", "property": "electronic permittivity and Born charges", "method": {"name": "HSE06 perturbation theory, with the ions held, on the structure from r²SCAN", "program": "dft", "known_error": "In our tests of HSE06 on 19 crystals without moments, the electronic permittivity was typically 2% from the measured one, and at worst 35% too low."}, "notes": ["The indices and the reflectance, at normal incidence, hold well below the gap and above the vibrations, and the polarisability is by Clausius and Mossotti's relation. A single permittivity is a mean over directions, and the single index and the reflectance follow from the mean electronic permittivity. The principal indices are listed lowest first, and the birefringence is their spread.", "Tensors have x along a and y in the plane of a and b, and a Born tensor is that of the atom at its site's listed position, with a row for each direction of the field. An element's sites are numbered in the structure's order.", "The structure's stability wasn't tested in HSE06.", "The remaining notes are on the crystal's structure and ground state.", "The gap in r²SCAN is typically 20 to 30% too narrow, by our tests."], "caution": "Some of these results are doubtful; see the notes after them.", "structure": {"origin_choice": 2, "cell": {"a": 3.879, "c": 7.706}, "sites": [["Sr", "2c", 0.25, 0.25, 0.3382], ["Ti", "2c", 0.25, 0.25, 0.9132], ["N", "2a", 0.75, 0.25, 0], ["N", "2c", 0.25, 0.25, 0.6765]], "relaxed_in": "r²SCAN", "starting_structure": "a calculated one from the Materials Project"}, "values": {"electronic_permittivity": 6.43, "refractive_index": 2.54, "principal_refractive_indices": [2.487, 2.559, 2.559], "birefringence": 0.072, "reflectance_below_the_gap": 0.189, "electronic_polarisability_Å3_per_formula_unit": 8.92, "electronic_permittivity_tensor": [[6.55, 0, 0], [0, 6.55, 0], [0, 0, 6.19]], "born_charges_e": [{"site": "Sr", "mean": 2.58, "tensor": [[2.4, 0, 0], [0, 2.4, 0], [0, 0, 2.94]]}, {"site": "Ti", "mean": 4.17, "tensor": [[4.62, 0, 0], [0, 4.62, 0], [0, 0, 3.28]]}, {"site": "N1", "mean": -3.79, "tensor": [[-4.88, 0, 0], [0, -4.88, 0], [0, 0, -1.6]]}, {"site": "N2", "mean": -2.96, "tensor": [[-2.13, 0, 0], [0, -2.13, 0], [0, 0, -4.62]]}]}, "ground_state": {"method": "r²SCAN", "program": "dft", "energy_above_hull_meV_per_atom": 0, "magnetic_order": "none"}, "notes_on_the_results": {"notes": ["Where the gap without exact exchange is narrow or closed, as it is here, HSE06's electronic permittivity can be far off."]}, "run_times": {"this_property": ["HSE06 single point (8 atoms, 64 k-points): 20 s on 16 vCPUs (AMD EPYC).", "HSE06 DFPT permittivity and Born charges with their ground state (8 atoms, 64 k-points, 64-point k-mesh for the field's response in a reduced basis, 3×3×3 k-mesh for the exact exchange in that response): 5.9 min on 32 vCPUs (AMD EPYC).", "Together these used 3.2 vCPU-hours."]}}